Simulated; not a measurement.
{"formula": "SrPdZn2Al", "space_group": "Imm2", "property": "optical response and colour of a metal", "method": {"name": "r²SCAN", "program": "dft", "known_error": "In our tests on 21 metals, its reflectance near 633 nm missed the measured one by 4 percentage points in the median, but by 19 to 28 in copper, TiN and AuAl₂, and in an earlier test by 38 in VN."}, "notes": ["The spectrum is that of independent particles, without local fields or spin–orbit coupling. The free electrons' damping isn't calculated, but taken as 0.1 eV. The transitions between bands are smeared by 0.1 eV, and their lifetimes, which would smooth peaks and dips, are left out.", "A reflectance is a flat surface's at normal incidence, and the colour is that of its mirror reflection in daylight. They and ε are means over polarisations. The film is free-standing and has that mean ε, and the sunlight is AM1.5G. The sphere is far smaller than the wavelength, and a value for a range is a mean over photon energy.", "The lowest plasmon is taken as the first energy at which ε₁ rises through zero with an ε₂ under 2, or under 5 if that zero is sharp. The strongest peak of energy loss can lie far higher. Over 8 eV ε₁ often grazes zero, so the plasmon can be many eV wide, and another zero could have counted. Its energy hasn't been tested against measurement."], "values": {"unscreened_plasma_energy_of_free_electrons_eV": 5.47, "least_unscreened_plasma_energy_over_polarisations_eV": 4.1, "polarisation_of_plasmon_and_onset": "along a", "lowest_plasmon_eV": 10.92, "interband_onset_eV": null, "reflectance_percent": {"450 nm": 69, "550 nm": 78, "633 nm": 78, "650 nm": 78}, "permittivity_at_633_nm": {"ε1": -19, "ε2": 15}, "interband_ε2": {"0.5 eV": 72, "0.75 eV": 51, "1 eV": 46, "1.25 eV": 34, "1.5 eV": 28, "2 eV": 13, "3 eV": 4.3, "5 eV": 4.0}, "plasmonic_quality_−ε1/ε2_at_633_nm": 1.3, "colour_CIELAB": {"L*": 91, "a*": -1, "b*": 6, "C*": 7}, "sunlight_absorbed_by_an_opaque_piece_percent": 25, "daylight_through_a_10_nm_film_percent": 32, "width_of_hyperbolic_range_eV": 0.0, "absorption_of_a_small_sphere_in_water_um2_per_um3": {"400 to 700 nm": 26, "700 to 1350 nm": 3.2}, "mean_interband_ε2_from_800_to_2500_nm": 44}, "structure": {"cell": {"a": 4.217, "b": 4.367, "c": 10.964}, "sites": [["Sr", "2a", 0, 0, 0], ["Pd", "2a", 0, 0, 0.3769], ["Zn", "2a", 0, 0, 0.6148], ["Zn", "2b", 0, 0.5, 0.2508], ["Al", "2b", 0, 0.5, 0.753]], "relaxed_in": "r²SCAN", "starting_structure": "a calculated one from the Alexandria database"}, "ground_state": {"method": "r²SCAN", "program": "dft", "energy_above_hull_meV_per_atom": 61, "magnetic_order": "none"}, "notes_on_the_results": {"notes": ["The free electrons' plasma energy is 5.47 eV (6.5 along a, 5.6 along b and 4.1 along c). The plasmon is given for light polarised along a, where the crystal conducts best. With the transitions between bands, the lowest plasmon lies at 10.92 eV, where that polarisation's ε₁ rises through zero and ε₂, with the free electrons' part, is 0.99.", "Up to 8 eV, the mean ε₂ of the transitions between bands has a local peak of 5.5 at 4.2 eV. For light polarised along a, the ε₂ of the transitions between bands is already over 1 at 0.3 eV, the lowest energy that is looked at, so no onset is given. A clear window, in which it stays under 1 just above the plasmon, is looked for only where the plasmon lies under 5 eV.", "At 633 nm, depending on the polarisation, it reflects 83% along a, 74% along b and 78% along c, a contrast of 9 points.", "The absorption of a small sphere of it in water has no strong, clear peak between 0.5 and 5 eV, but rises to 122 μm² per μm³ by 5 eV. The sphere's plasmon needs ε₁ near −3.5 and a small ε₂.", "From 0.67 eV to 0.89 eV, ε₁ is negative for one polarisation and positive for another. But to count as hyperbolic it has to be larger in size than ε₂ in both, and no such range is 0.05 eV wide. Within that stretch it comes nearest at 0.76 eV, where ε is −66 + 59i along a, −49 + 46i along b and 5.2 + 66i along c."]}, "run_times": {"this_property": ["r²SCAN single point with independent-particle optics (5 atoms, 576 k-points, 70 bands, k·p interpolation between the k-points): 74 s on 4 vCPUs (AMD EPYC)."]}}